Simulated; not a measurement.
{"formula": "K4PbF6", "space_group": "R-3c", "property": "large polarons", "method": {"name": "r²SCAN, by Fröhlich's model and Feynman's solution of it, from the band masses, the Born charges and the vibrations at Γ", "program": "dft", "known_error": "In our tests on six simple semiconductors and halides, the electrons' coupling lay within 20% of the value that follows from measurements in five (listed by Devreese, arXiv:cond-mat/0004497) and was half of it in CuCl (whose measured phonon we took from memory), and holes, edges of d or f bands and compounds of Pb, Bi or Po weren't tested."}, "notes": ["Spin–orbit coupling is left out. Where an edge is made of the levels of Pb, other than s levels, it can change that carrier's mass severalfold, and the other values change with the mass.", "Masses are in electron masses, at the polar phonons' energy from each band edge, and α is the Fröhlich coupling. The model leaves out short-range forces, which can trap a carrier whatever its α.", "Here k is in the reciprocal vectors of the cell that is given.", "The remaining notes are on the crystal's structure and ground state.", "Without spin–orbit coupling, the gap in r²SCAN of a halide of Tl or Pb is typically about 10% too narrow.", "With spin–orbit coupling a gap in r²SCAN is usually too narrow, so it needn't be nearer the real one than the gap without."], "caution": "Some of these results are doubtful; see the notes after them.", "structure": {"cell": {"a": 10.589, "c": 13.118}, "sites": [["K", "6a", 0, 0, 0.25], ["K", "18e", 0.3578, 0, 0.25], ["Pb", "6b", 0, 0, 0], ["F", "36f", 0.0301, 0.1955, 0.3897]], "relaxed_in": "r²SCAN", "starting_structure": "a calculated one from the Materials Cloud three-dimensional crystals database, as copied in the data set Massive Atomic Diversity"}, "values": {"electron_frohlich_coupling": null, "electron_polaron_binding_meV": null, "electron_polaron_mass_m_e": null, "hole_frohlich_coupling": null, "hole_polaron_binding_meV": null, "hole_polaron_mass_m_e": null, "mean_longitudinal_polar_phonon_meV": null}, "ground_state": {"method": "r²SCAN", "program": "dft", "energy_above_hull_meV_per_atom": 57, "magnetic_order": "none"}, "notes_on_the_results": {"notes": ["A polar vibration is so soft that the coupling depends on small errors in the forces. The lowest polar one lies at 7i cm⁻¹, and its kinetic energy is 84% F and 14% K. Adding (2.5 meV)² to the square of each vibration's energy changes the coupling by more than our limit of 8%.", "ε∞ is 2.20 and ε₀ is too large to be sure of, and 1/ε∞ − 1/ε₀, as a mean over directions, is 0.392. The longitudinal polar modes that screen most lie between 4 and 43 meV. One mean stands for them only roughly. Of all this, only ε∞ counts as a value.", "Electrons, at the zone-boundary point k = (0, 0.5, 1): the conductivity mass is 2.3, and α uses ⟨√m⟩² = 2.9. Summed over the polar modes, α is 18.44, and with a mean phonon of 24 meV the length √(ħ/2mω) is 7.4 Å. The polaron is bound by 927 meV, and its mass is 27000. With the band's anisotropy, the coupling is taken to add to the polaron's mass as α = 28.31 would in a round band. By direction and band, the masses run from about 1.0 to 15 or more, so one mass stands for them only roughly. The polaron's binding and mass are unsure, since so strongly coupled a carrier may well trap itself and hop, which a large polaron's model doesn't describe. None of these numbers for the electrons counts as a value, since they rest on that soft vibration.", "Holes, at the zone-boundary point k = (0, 0, 1.5): the conductivity mass is 4.5, and α uses ⟨√m⟩² = 4.6, over 2 bands. Summed over the polar modes, α is 23.26, and with a mean phonon of 23 meV the length √(ħ/2mω) is 6.0 Å. The polaron is bound by 1410 meV, and its mass is 25000. The bands' mixing, which is left out, would make the polaron heavier. The polaron's binding and mass are unsure, since so strongly coupled a carrier may well trap itself and hop, which a large polaron's model doesn't describe. None of these numbers for the holes counts as a value, since they rest on that soft vibration.", "The lowest vibration at Γ, at 7i cm⁻¹, is too near zero to tell whether the crystal would distort."]}, "run_times": {"this_property": ["r²SCAN DFPT Γ-point phonons, permittivity and Born charges with their ground state (22 atoms, 3×3×3 k-mesh, further k-points of its own for the field's response): 37 s on 16 vCPUs (AMD EPYC).", "r²SCAN single point with band energies, 2 runs (22 atoms, 3×3×3 k-mesh): 13 s (bands at 56 k-points) and 23 s (bands at 105 k-points) on 16 vCPUs (AMD EPYC).", "Together these used 19 vCPU-minutes."]}}